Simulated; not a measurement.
{"formula": "La4AuAsSe2", "space_group": "P2/m", "property": "Mössbauer parameters", "of": {"nucleus": "197Au"}, "method": {"name": "r²SCAN+rVV10", "program": "dft", "known_error": "Those of linear gold(I) were 11 to 38% too small, and those of square-planar gold(III) up to 1.9 mm/s off, most of all where the measured one is near zero."}, "notes": ["Spin–orbit coupling is left out, which can move the gradients at and beside Au. In our tests it moved some heavy elements' by next to nothing, and Bi's in Bi₂Se₃ by over half.", "Where the asymmetry is near 1, the signs and Vzz's axis say little.", "The line was fitted to shifts from −1.47 to +2.45 mm/s, so one outside that range may be further off."], "values": {"sites": {"Au": {"isomer_shift_mm_per_s": null, "quadrupole_splitting_mm_per_s": -1.44, "Vzz_1e21_V_per_m2": -11.9, "asymmetry": 0.94, "Vzz_axis": "along a"}}}, "structure": {"cell": {"a": 7.555, "b": 4.292, "c": 7.56, "beta": 109.06}, "sites": [["La", "2m", 0.2467, 0, 0.7432], ["La", "2n", 0.2478, 0.5, 0.2518], ["Au", "1a", 0, 0, 0], ["As", "1f", 0, 0.5, 0.5], ["Se", "1e", 0.5, 0.5, 0], ["Se", "1g", 0.5, 0, 0.5]], "relaxed_in": "r²SCAN+rVV10", "starting_structure": "a calculated one from the Alexandria database"}, "ground_state": {"method": "r²SCAN+rVV10", "program": "dft", "energy_above_hull_meV_per_atom": 71, "magnetic_order": "none"}, "notes_on_the_results": {"notes": ["The parameters are for atoms at rest. Velocities are for the γ ray of 77.3 keV. The splitting has the sign of eQVzz, for the ground level's tabulated quadrupole moment Q of +547 mb (Stone, IAEA, INDC(NDS)-0833, 2021).", "At Au the isomer shift comes out as +8.88 mm/s.", "By Löwdin's projections in the DFT code, Au's d orbitals hold 9.57 electrons, and dxy + dx²−y² − (dxz + dyz)/2 − dz² is 0.00, with z along the axis of Vzz. These counts move charge from anions to cations, so they compare only between sites with like neighbours, and to about 0.03 electron. A positive imbalance makes Vzz more positive, but uneven p orbitals, which aren't counted, often outweigh it.", "The isomer shift is against a source in Pt, from the density at the nucleus by a straight line that is fitted to the measured shifts of 12 sites. It misses those by nearly a fifth of their range, so the shift isn't given as a value."]}, "run_times": {"this_property": ["r²SCAN+rVV10 single point with electric field gradients (8 atoms, 1,760 k-points): 2.0 min on 16 vCPUs (Intel Xeon).", "r²SCAN+rVV10 single point with electric field gradients on a coarser k-mesh as a check (8 atoms, 864 k-points): 70 s on 4 vCPUs (Intel Xeon).", "r²SCAN+rVV10 single point (8 atoms, 384 k-points): 31 s on 16 vCPUs (AMD EPYC).", "Together these used 45 vCPU-minutes."]}}